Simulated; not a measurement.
{"formula": "C4H7KO6", "space_group": "Cc", "property": "dielectric response", "method": {"name": "r²SCAN perturbation theory for the field, and r²SCAN+rVV10 finite displacements for the vibrations, at 0 K", "program": "dft"}, "notes": ["Any group that turns in the real crystal, and would add to the static permittivity, is held here in one orientation.", "The indices and the reflectance, at normal incidence, hold well below the gap and above the vibrations, and the polarisability is by Clausius and Mossotti's relation. A single permittivity is a mean over directions, and the single index and the reflectance follow from the mean electronic permittivity. The principal indices are listed lowest first, and the birefringence is their spread.", "Tensors have x along a and y in the plane of a and b, and a Born tensor is that of the atom at its site's listed position, with a row for each direction of the field. An element's sites are numbered in the structure's order.", "The listed frequencies are harmonic, at Γ and transverse, with each degenerate set given once. Stability away from Γ wasn't calculated.", "The static permittivity is for a cell that keeps its shape, so it leaves out any part from a piezoelectric strain.", "The remaining notes are on the crystal's structure and ground state.", "The gap in r²SCAN+rVV10 is typically 20 to 30% too narrow, by our tests."], "caution": "Some of these results are doubtful; see the notes after them.", "structure": {"cell": {"a": 10.377, "b": 10.303, "c": 7.541, "beta": 121.08}, "sites": [["K", "4a", 0.0027, 0.0634, 0.0018], ["H", "4a", 0.0326, 0.3095, 0.6596], ["H", "4a", 0.157, 0.4378, 0.6864], ["H", "4a", 0.1744, 0.3237, 0.2513], ["H", "4a", 0.2821, 0.0542, 0.7719], ["H", "4a", 0.3632, 0.2801, 0.7964], ["H", "4a", 0.3126, 0.104, 0.0829], ["H", "4a", 0.4237, 0.121, 0.325], ["C", "4a", 0.1488, 0.3436, 0.7464], ["C", "4a", 0.1865, 0.2313, 0.4896], ["C", "4a", 0.2026, 0.3565, 0.9753], ["C", "4a", 0.247, 0.2445, 0.7201], ["O", "4a", 0.1038, 0.142, 0.3868], ["O", "4a", 0.1055, 0.3313, 0.0279], ["O", "4a", 0.2263, 0.3273, 0.4145], ["O", "4a", 0.2367, 0.127, 0.8086], ["O", "4a", 0.3285, 0.082, 0.2189], ["O", "4a", 0.3352, 0.388, 0.0974]], "relaxed_in": "r²SCAN+rVV10", "starting_structure": "a measured one from the Crystallography Open Database"}, "values": {"static_permittivity": 4.56, "electronic_permittivity": 2.35, "ionic_permittivity": 2.21, "refractive_index": 1.53, "principal_refractive_indices": [1.496, 1.511, 1.586], "birefringence": 0.089, "reflectance_below_the_gap": 0.044, "electronic_polarisability_Å3_per_formula_unit": 12.8, "static_permittivity_tensor": [[4.27, 0, -0.12], [0, 4.33, 0], [-0.12, 0, 5.08]], "electronic_permittivity_tensor": [[2.32, 0, -0.08], [0, 2.24, 0], [-0.08, 0, 2.48]], "born_charges_e": [{"site": "K", "mean": 1.25, "tensor": [[1.25, 0.04, 0.1], [-0.05, 1.27, 0.02], [0.05, -0.01, 1.23]]}, {"site": "H1", "mean": 0.01, "tensor": [[-0.02, -0.03, -0.04], [-0.01, 0.06, -0.03], [-0.05, -0.05, 0]]}, {"site": "H2", "mean": 0.07, "tensor": [[0.07, 0, -0.01], [-0.03, 0.07, 0], [-0.02, 0, 0.07]]}, {"site": "H3", "mean": 0.98, "tensor": [[0.42, 0.01, -0.9], [0.03, 0.35, -0.44], [-0.35, -0.14, 2.18]]}, {"site": "H4", "mean": 0.71, "tensor": [[0.56, -0.5, -0.08], [-0.55, 1.2, 0.24], [-0.04, 0.2, 0.37]]}, {"site": "H5", "mean": 0.01, "tensor": [[0.02, -0.02, -0.03], [-0.07, -0.04, 0.02], [0.02, 0.06, 0.05]]}, {"site": "H6", "mean": 0.56, "tensor": [[0.33, -0.04, -0.12], [0.01, 0.34, -0.23], [-0.12, -0.14, 1.01]]}, {"site": "H7", "mean": 0.59, "tensor": [[0.71, 0.12, 0.48], [0.12, 0.35, 0.2], [0.38, 0.19, 0.73]]}, {"site": "C1", "mean": -0.16, "tensor": [[0.01, 0.03, 0.23], [0.09, 0.02, -0.11], [0.22, 0.08, -0.51]]}, {"site": "C2", "mean": 1.57, "tensor": [[1.06, 1.18, -0.42], [0.95, 1.83, 0.28], [-0.39, 0.02, 1.83]]}, {"site": "C3", "mean": 1.63, "tensor": [[2.56, 0.59, -0.13], [0.52, 0.45, 0.43], [-0.1, 0.17, 1.88]]}, {"site": "C4", "mean": 0.46, "tensor": [[0.31, 0.09, 0.09], [0.09, 0.98, -0.33], [0.03, -0.5, 0.09]]}, {"site": "O1", "mean": -1.19, "tensor": [[-0.88, -0.49, -0.17], [-0.44, -1.42, -0.58], [-0.07, -0.29, -1.29]]}, {"site": "O2", "mean": -1.56, "tensor": [[-2.11, -0.28, 0.67], [-0.17, -0.7, 0.21], [0.24, 0.16, -1.87]]}, {"site": "O3", "mean": -1.39, "tensor": [[-1.0, -0.68, 0.94], [-0.61, -1.2, 0.65], [0.5, 0.38, -1.96]]}, {"site": "O4", "mean": -1.14, "tensor": [[-0.72, 0.15, 0.12], [0.19, -1.64, 0.18], [0.1, 0.24, -1.08]]}, {"site": "O5", "mean": -1.14, "tensor": [[-1.03, -0.26, -0.16], [-0.24, -1.15, 0.11], [-0.09, 0.05, -1.25]]}, {"site": "O6", "mean": -1.27, "tensor": [[-1.54, -0.29, -0.58], [-0.28, -0.8, -0.35], [-0.31, -0.21, -1.46]]}], "infrared_active_frequencies_cm-1": [52, 78, 79, 87, 95, 100, 103, 106, 113, 117, 119, 122, 129, 131, 142, 143, 150, 151, 158, 163, 164, 182, 183, 194, 202, 215, 227, 290, 295, 317, 318, 362, 367, 435, 444, 495, 497, 549, 554, 630, 631, 656, 667, 672, 673, 686, 704, 734, 744, 748, 757, 786, 788, 902, 903, 920, 923, 970, 973, 984, 1002, 1053, 1058, 1105, 1106, 1176, 1178, 1206, 1208, 1247, 1247, 1290, 1291, 1312, 1321, 1369, 1377, 1405, 1409, 1447, 1448, 1456, 1467, 1514, 1515, 1593, 1603, 1658, 1659, 1700, 1709, 2129, 2143, 3022, 3023, 3047, 3047, 3058, 3094, 3109, 3109, 3413, 3420, 3487, 3491], "permittivity_that_each_adds": [0.05, 0.01, 0.05, 0.14, 0.1, 0.04, 0.04, 0.03, 0.0, 0.01, 0.02, 0.06, 0.02, 0.03, 0.01, 0.12, 0.08, 0.05, 0.01, 0.08, 0.01, 0.0, 0.09, 0.07, 0.04, 0.07, 0.21, 0.07, 0.01, 0.02, 0.03, 0.0, 0.03, 0.0, 0.0, 0.06, 0.0, 0.01, 0.0, 0.04, 0.0, 0.02, 0.01, 0.03, 0.01, 0.0, 0.02, 0.0, 0.0, 0.0, 0.01, 0.0, 0.0, 0.0, 0.01, 0.0, 0.0, 0.0, 0.02, 0.01, 0.0, 0.0, 0.0, 0.01, 0.0, 0.01, 0.01, 0.0, 0.01, 0.0, 0.0, 0.01, 0.07, 0.01, 0.0, 0.02, 0.0, 0.0, 0.0, 0.0, 0.0, 0.0, 0.0, 0.0, 0.0, 0.03, 0.01, 0.01, 0.01, 0.0, 0.01, 0.1, 0.0, 0.0, 0.0, 0.0, 0.0, 0.01, 0.02, 0.0, 0.0, 0.01, 0.0, 0.01, 0.0], "other_optical_frequencies_cm-1": [], "highest_polar_longitudinal_frequency_cm-1": 3510}, "ground_state": {"method": "r²SCAN+rVV10", "program": "dft", "energy_above_hull_meV_per_atom": 103, "magnetic_order": "none"}, "notes_on_the_results": {"notes": ["Of the 2.21 that the ions add to the mean permittivity, 0.21 comes from the vibration at 227 cm⁻¹ (kinetic energy 78% O and 12% C). The lowest vibration that adds 0.1 or more is at 87 cm⁻¹ (52% O, 29% K and 16% C), and adds 0.14. The polar vibrations' mean frequency, weighted by what each adds and taken over inverse squares, is 159 cm⁻¹. That leaves out those under 79 cm⁻¹, which together add only 0.06.", "The lowest optical vibration's kinetic energy is 63% O and 25% C, and the highest one's 93% H.", "A proton lies in a short hydrogen bond, which harmonic vibrations describe poorly."], "on_the_method": {"known_error": "In our tests against measurements, in r²SCAN, electronic permittivities of main-group and closed-shell compounds were typically 4% too high (65 crystals), and static ones under 20 were 4% off (85, mostly measured at room temperature), but no tested crystal was molecular or hydrogen-bonded."}}, "run_times": {"this_property": ["r²SCAN+rVV10 finite-difference Γ-point phonons with their ground state (36 atoms, 32 k-points): 8.0 min on 16 vCPUs (Intel Xeon).", "r²SCAN DFPT permittivity and Born charges with their ground state (36 atoms, 32 k-points, further k-points of its own for the field's response): 14 s on 16 vCPUs (AMD EPYC).", "Together these used 2.2 vCPU-hours."]}}